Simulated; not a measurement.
{"title": "HF replacing NH₂ on (*N)(*O)₂Si(NH₂), with a neighbouring group of the surface as the proton's relay, on amorphous Si₂N₂O with 1.7 NH₂, 3.4 OH and 3.4 NH per nm², at site 2", "sort": "exchange of an end group", "process": "chemical etching, by neutral molecules or atoms in a vacuum, with no ions, light or solvent", "equation": "(*N)(*O)₂Si(NH₂) + HF(g) → (*N)(*O)₂SiF + NH₃(g)", "notation": "A star marks an atom that is bound to the rest of the solid, a dot a dangling bond, and (g) one molecule or atom in the gas.", "surface": "amorphous Si₂N₂O with 1.7 NH₂, 3.4 OH and 3.4 NH per nm². The values are those of this slab's site 2 alone, and a glass's other sites can differ widely, even with the same formula.", "molecules": ["HF, hydrogen fluoride"], "series": [{"series": "A molecule breaks one of a surface atom's bonds (the etchant: HF; the surface: amorphous Si₂N₂O with 1.7 NH₂, 3.4 OH and 3.4 NH per nm²; the site: 2; the bond: to NH₂; the atom's end groups: (NH₂); the atom's bonds to the solid: 3)", "what_changes": "the proton's relay", "here": "a group of the surface"}, {"series": "A molecule breaks one of a surface atom's bonds (the etchant: HF; the proton's relay: a group of the surface; the atom's end groups: (NH₂); the atom's bonds to the solid: 3; the kind of bond: an end group's)", "what_changes": "the surface and its site", "here": "amorphous Si₂N₂O with 1.7 NH₂, 3.4 OH and 3.4 NH per nm²; site 2; (*N)(*O)₂Si(NH₂); bond to NH₂"}], "method": {"slab": "The slab was cut from a glass that learned NEP potentials quenched from the melt, and that r²SCAN+rVV10 relaxed to zero stress. Its lower part is held, and the cut bonds there are capped with H. The learned PET-MAD-S 1.6 annealed both the glass and the slab's top, and r²SCAN+rVV10 then chose among several forms. For this record DFT relaxed all but the 43 held atoms of the slab's 115 (Si₃₅N₃₈H₂₄O₁₈), in a periodic cell of 10.92 by 10.79 Å at 90° (1.18 nm²) that is 27.5 Å high. The cell's sides and the held atoms' places were set beforehand, with our DFT code, another plane-wave PAW code.", "dft": "Plane-wave PAW DFT in VASP 6.6.1, with a cutoff of 500 eV, the Γ point alone, Gaussian smearing of 0.01 eV and a dipole correction. Each gas is one molecule in a box, at the same cutoff. The PAW datasets are VASP's F_GW_new, H_GW, N_GW_new, O_GW_new and Si, whose projectors are applied in real space on slabs. Structures were converged on r²SCAN+rVV10's own forces, to 0.03 eV/Å unless a doubt says otherwise, by our optimiser, in which a learned potential only chooses the next point. Each energy is then a single point from a fresh start, with its total moment held at a whole number. Where a closed shell on a slab had orbitals that polarise easily, or a narrow gap, a start with opposed moments was tried too, and a triplet if that won, if the gap was narrow or, in r²SCAN+rVV10, if one atom had filled and empty levels close together. A molecule with a small gap was tried at other total moments. Other methods began from r²SCAN+rVV10's moments, and on a slab kept an open shell's total. The lowest state is given, and that search can miss a lower one. The values in HSE06-D3(BJ), rev-vdW-DF2 and RPBE are such single points on r²SCAN+rVV10's structures, and not those methods' own minima or saddles. RPBE has no dispersion term, so can put a state that dispersion binds, as it does a large adsorbed molecule, far too high. Short launches in RPBE start each run, seed its spins, and print the charges of r²SCAN+rVV10's orbitals, which they then hold still. Their energies and forces, of which VASP can warn, aren't used. HSE06's exact exchange is on VASP's coarser grid (PRECFOCK = Fast), which by an estimate puts about 1% of such cases off by 0.02 to 0.05 eV, or over 10% of a small value.", "search": "Paths were searched with the potential PET-MAD (PET-MAD-S 1.6, learned from r²SCAN without spin), with D3(BJ) added. From 2 choices of reacting atoms it relaxed 151 poses with the bonds half made, tried to climb from 2 of them to saddles, and drove the bonds from 16 other starts, and found 3 paths, repeats included. 4 of the lowest paths were then tried in DFT. The record gives one that runs downhill from the gas if there is one, and otherwise the lowest, preferring those without side reactions. Each saddle has a negative curvature in DFT, and was followed down on both sides. A lower path, or another reaction altogether, may exist. Any barrier between the gas and the path's start wasn't searched for in DFT. Beside those counts, a second search from 22 new starts, with another learned potential, offered DFT two further paths. The path that is given came from it. The lowest product was also sought by a second search, from new starts. Paths were only sought at the bonds that have a relay nearby, but products at any of the site's like bonds. Adsorbed forms were then sought again, by 114 relaxations on PET-MAD, this time also keeping those in which a proton passes to a base. Some began on the nearby NH₂ groups, which was only tried for hydrogen halides. DFT relaxed none of the new forms. DFT also relaxed an adsorbed form that an earlier search had met on this surface, for this step or another. That gave the adsorbed complex.", "zero_point_terms": "They are harmonic, from the vibrations of 13 atoms at and around the reacting bonds, with all the others held. DFT's are from central differences of 0.03 Å, which soften the turning of an X–H, so that a free H₂'s or HF's reads up to about 200i cm⁻¹. "}, "known_errors": ["Where 17 saddles from the same search were set against experiments, mostly for small molecules on silicon and metals, r²SCAN+rVV10's energy from the gas was off by 0.38 eV on average (70% of their mean size), and too low in 16. Against seven measured activation energies of eliminations from silanes, halodisilanes and germanes in the gas, r²SCAN+rVV10 with zero-point terms was off by 0.18 eV on average (8%), and missed our mark on the changes between like reactions (0.28 eV off, or about 100% of their mean size). On those molecules ωB97M-V (7%) and CCSD(T) (5%) met our marks. The highest step of one atom's removal didn't predict the measured activation energies of eight whole etches of Si and SiO₂, and missed our mark. Three of those, all by halogens or their atoms, had a stage for which no path to a stable product was found, and the other five were off by 0.8 eV on average (about 80%). These checks, and any counts of repeated searches, are from calculations in our DFT code, another code. The quickest 26 of 28 steps that were searched afresh in both codes had the same sort of outcome, though in one a search found only a part of the path. Their r²SCAN+rVV10 barriers and other energies differed by a mean 0.018 eV (under 2%), and by at most 0.05 eV but for two reaction energies (0.13 and 0.28 eV), whose searches probably found different products. The other 2 weren't compared.", "In a random 44 steps with a whole barrier, a harder search from another seed moved that by a mean 0.04 eV (3%), and lowered no highest saddle by over 0.05 eV, but in two it found only a barrier 0.3 or 0.5 eV (5 or 48%) higher. Of eight with a partial or stray path, it lowered one by 1.05 eV (75% of those barriers' mean). Of 11 with no barrier, it gave a saddle in one. ", "Energies are electronic ones, extrapolated to no smearing, with no zero-point, thermal or entropy terms and no spin–orbit coupling. They hold for this slab and coverage, and the slab's size wasn't varied for this case.", "A lower adsorbed form may still lie nearby. "], "doubts": ["This is one patch of 1.2 nm² of one glass, whose sites differ from each other and from other patches'. Its top has tetrahedra that share an edge, which may be unusually reactive."], "reacting_bonds": {"mechanism_searched": "The reacting Si atom gains F, and the N atom from which it parts gains H. The proton goes by way of a neighbouring group of the surface, which takes it and gives up one of its own.", "site_and_mechanism": "by a relay", "bonds_to_form": ["Si84–F116", "N106–H117", "N113–H107"], "bonds_to_break": ["F116–H117", "N106–H107", "Si84–N113"]}, "outcome": "4 saddles were found on the path.", "values": [{"quantity": "barrier", "definition": "The energy of saddle 2 less that of the adsorbed complex. It's the path's largest rise from a minimum to a later saddle. The path itself starts 0.27 eV above the latter, and no barrier between those two was calculated.", "eV": {"r²SCAN+rVV10": 0.7, "HSE06-D3(BJ)": 0.8, "rev-vdW-DF2": 0.72, "RPBE": 1.0}, "agreement": "The slab's 3 methods with dispersion span 0.10 eV, or 14% of r²SCAN+rVV10's value.", "zero_point_term_to_add_eV": {"r²SCAN+rVV10": 0.05}}, {"quantity": "saddle's energy from the gas", "definition": "The energy of saddle 2 less that of the reactants apart. It's negative where the saddle lies below the gas's level.", "eV": {"r²SCAN+rVV10": -0.29, "HSE06-D3(BJ)": -0.12, "rev-vdW-DF2": -0.22, "RPBE": 0.39}, "agreement": "The slab's 3 methods with dispersion agree on the sign, and span 0.17 eV, or 59% of r²SCAN+rVV10's value. RPBE, without dispersion, has the opposite sign to r²SCAN+rVV10.", "zero_point_term_to_add_eV": {"r²SCAN+rVV10": 0.15}}, {"quantity": "reverse barrier", "definition": "The energy of saddle 2 less that of intermediate 4. It's the largest such rise on the way back from the path's end. Each method takes its own largest such value, among the sound states that it calculated, so in HSE06-D3(BJ) and RPBE it's from the path's end to saddle 2.", "eV": {"r²SCAN+rVV10": 1.07, "HSE06-D3(BJ)": 1.08, "rev-vdW-DF2": 0.95, "RPBE": 1.43}, "agreement": "The slab's 3 methods with dispersion span 0.13 eV, or 12% of r²SCAN+rVV10's value.", "zero_point_term_to_add_eV": {"r²SCAN+rVV10": -0.08}}, {"quantity": "adsorption energy", "definition": "The energy of the adsorbed complex less that of the reactants apart. It's negative where the gas binds, before it reacts. Only places near the reacting sites were searched.", "eV": {"r²SCAN+rVV10": -0.99, "HSE06-D3(BJ)": -0.92, "rev-vdW-DF2": -0.94, "RPBE": -0.61}, "agreement": "The slab's 3 methods with dispersion agree on the sign, and span 0.07 eV, or 7% of r²SCAN+rVV10's value. RPBE, without dispersion, has the same sign as r²SCAN+rVV10.", "zero_point_term_to_add_eV": {"r²SCAN+rVV10": 0.09}}, {"quantity": "reaction energy", "definition": "The energy of the products apart less that of the reactants apart. It's negative where the step releases energy. The surface after was relaxed from this path's end, and may not be in its lowest form.", "eV": {"r²SCAN+rVV10": -0.91, "HSE06-D3(BJ)": -0.82, "rev-vdW-DF2": -0.81, "RPBE": -0.92}, "agreement": "The slab's 3 methods with dispersion agree on the sign, and span 0.10 eV, or 11% of r²SCAN+rVV10's value. RPBE, without dispersion, has the same sign as r²SCAN+rVV10.", "zero_point_term_to_add_eV": {"r²SCAN+rVV10": 0.03}}, {"quantity": "reaction energy before anything leaves", "definition": "The energy of the path's end less that of the reactants apart.", "eV": {"r²SCAN+rVV10": -1.29, "HSE06-D3(BJ)": -1.19, "rev-vdW-DF2": -1.17, "RPBE": -1.04}, "agreement": "The slab's 3 methods with dispersion agree on the sign, and span 0.12 eV, or 9% of r²SCAN+rVV10's value. RPBE, without dispersion, has the same sign as r²SCAN+rVV10.", "zero_point_term_to_add_eV": {"r²SCAN+rVV10": 0.12}}, {"quantity": "desorption energy of what leaves", "definition": "The energy of the products apart less that of the path's end. It includes the surface's relaxation afterwards, and no barrier to it was searched for.", "eV": {"r²SCAN+rVV10": 0.38, "HSE06-D3(BJ)": 0.38, "rev-vdW-DF2": 0.36, "RPBE": 0.13}, "agreement": "The slab's 3 methods with dispersion agree on the sign, and span 0.02 eV, or 5% of r²SCAN+rVV10's value. RPBE, without dispersion, has the same sign as r²SCAN+rVV10.", "zero_point_term_to_add_eV": {"r²SCAN+rVV10": -0.09}}], "rate_constants": {"about": "log₁₀ of rates in s⁻¹ over one saddle at one site, by harmonic transition-state theory. Each takes its method's energies, and r²SCAN+rVV10's quantum vibrations of the atoms that the zero-point terms cover, with those under 50 cm⁻¹ raised to that. The spread is that of the methods with dispersion. It isn't the whole error, since tunnelling, other paths, anharmonic motion and the other atoms' entropy are left out. None is given where a barrier is too low for the theory, or from a molecule that the method binds by under 3kT. They haven't been checked against measurements, and aren't rates of growth or etching.", "tables": [{"of": "From the gas over saddle 2. It's for a free site and an ideal gas at 1 Torr, and holds while adsorbed molecules mostly desorb again. None is given where they would mostly fill the site.", "rates": [{"celsius": 250, "log10_per_second": {"r²SCAN+rVV10": 2.8, "HSE06-D3(BJ)": 1.1, "rev-vdW-DF2": 2.2, "RPBE": -3.7}, "spread_in_decades": 1.7}, {"celsius": 600, "log10_per_second": {"r²SCAN+rVV10": 1.9, "HSE06-D3(BJ)": 0.9, "rev-vdW-DF2": 1.5, "RPBE": -2.0}, "spread_in_decades": 1.0}]}, {"of": "From the adsorbed complex over saddle 2. The molecule can desorb instead, so this doesn't rank gases by how readily they react.", "rates": [{"celsius": 25, "log10_per_second": {"r²SCAN+rVV10": -0.9, "HSE06-D3(BJ)": -2.6, "rev-vdW-DF2": -1.2, "RPBE": -5.9}, "spread_in_decades": 1.7}, {"celsius": 250, "log10_per_second": {"r²SCAN+rVV10": 4.4, "HSE06-D3(BJ)": 3.4, "rev-vdW-DF2": 4.2, "RPBE": 1.5}, "spread_in_decades": 1.0}, {"celsius": 600, "log10_per_second": {"r²SCAN+rVV10": 7.1, "HSE06-D3(BJ)": 6.6, "rev-vdW-DF2": 7.0, "RPBE": 5.4}, "spread_in_decades": 0.5}]}, {"of": "Backwards from intermediate 4 over saddle 2. The molecule can desorb instead, so this doesn't rank gases by how readily they react.", "rates": [{"celsius": 25, "log10_per_second": {"r²SCAN+rVV10": -4.5, "HSE06-D3(BJ)": -4.5, "rev-vdW-DF2": -2.5, "RPBE": null}, "spread_in_decades": 2.0}, {"celsius": 250, "log10_per_second": {"r²SCAN+rVV10": 2.7, "HSE06-D3(BJ)": 2.6, "rev-vdW-DF2": 3.8, "RPBE": null}, "spread_in_decades": 1.2}, {"celsius": 600, "log10_per_second": {"r²SCAN+rVV10": 6.4, "HSE06-D3(BJ)": null, "rev-vdW-DF2": null, "RPBE": null}}]}]}, "notes": ["Where two minima follow each other on the path, the saddle between them wasn't located. They can differ in conformation or in bonding.", "A separate search over sites and conformers found no product of this equation alone that lies more than 0.05 eV below this path's."], "states": {"about": "All of these are r²SCAN+rVV10's, unless a key names another method. An atom's number is its place in the cell, and a bonded neighbour is any atom within about 1.3 times the sum of the covalent radii, which at a saddle can be a mere contact. Energies count from the surface before the step, with any arriving gas far away. An imaginary wavenumber is from DFT's curvature along a direction that the optimiser's model gave, so its size is roughly a lower limit. Stiff vibrations are the harmonic ones above 1300 cm⁻¹, of the atoms around the reacting bonds alone. A slab's gap and edges are those of the whole thin slab at its k-points, surface states and underside included, so they aren't the material's own. Where a molecule has no bound empty level, its LUMO is a state of its box. The dipole is the whole cell's, and is positive where its positive end is on top. Bader's charges are from VASP's smooth valence density, in basins that critic2 found, and in tests lay up to 0.23 e from those of our DFT code (about 6% of Si's, and 10% of H's). ", "in_order": [{"state": "the surface before the step", "is": "a minimum", "lengths_Å": {"N113–H107": 2.97, "N106–H107": 1.01, "Si84–N113": 1.71}, "stiff_vibrations_per_cm": [1569, 1580, 3510, 3529, 3598, 3615], "bonded_neighbours_Å": {"Si84": "O74 1.63, O78 1.64, N113 1.71, N77 1.72", "N106": "H107 1.01, H108 1.01, Si76 1.70", "H107": "N106 1.01", "N113": "H114 1.01, H115 1.01, Si84 1.71"}, "bader_charges_e": {"Si84": 3.18, "N106": -1.69, "H107": 0.46, "N113": -1.66}, "gap_eV": {"r²SCAN+rVV10": 4.44, "HSE06-D3(BJ)": 5.19}, "band_edges_from_the_vacuum_eV": {"r²SCAN+rVV10": {"highest_filled": -5.58, "lowest_empty": -1.15}, "HSE06-D3(BJ)": {"highest_filled": -6.25, "lowest_empty": -1.06}}, "dipole_e_Å": -0.11}, {"state": "the arriving gas", "is": "a molecule of HF", "lengths_Å": {"F116–H117": 0.92}, "stiff_vibrations_per_cm": [4055], "bonded_neighbours_Å": {"F116": "H117 0.92", "H117": "F116 0.92"}, "bader_charges_e": {"F116": -0.77, "H117": 0.77}, "homo_lumo_gap_eV": {"r²SCAN+rVV10": 9.72, "HSE06-D3(BJ)": 10.73}}, {"state": "the adsorbed complex", "is": "a minimum off the path, the lowest that was found with the gas whole, which may lie at another site", "energy_eV": -0.99, "lengths_Å": {"F116–H117": 1.03, "H117–N113": 1.49, "F116–H110": 1.73}, "stiff_vibrations_per_cm": [1568, 1584, 2161, 3451, 3486, 3531, 3575], "bonded_neighbours_Å": {"H110": "O109 0.98", "N113": "H115 1.02, H114 1.02, Si84 1.76", "F116": "H117 1.03", "H117": "F116 1.03"}, "bader_charges_e": {"H110": 0.71, "N113": -1.61, "F116": -0.8, "H117": 0.7, "sum over the atoms from the gas": -0.1}, "gap_eV": {"r²SCAN+rVV10": 4.46, "HSE06-D3(BJ)": 5.25}, "dipole_e_Å": -0.23}, {"state": "the path's start", "is": "a minimum", "energy_eV": -0.72, "lengths_Å": {"Si84–F116": 3.43, "N106–H117": 1.54, "N113–H107": 3.16, "F116–H117": 1.01, "N106–H107": 1.02, "Si84–N113": 1.71}}, {"state": "saddle 1", "is": "a saddle", "energy_eV": -0.33, "lengths_Å": {"Si84–F116": 2.17, "N106–H117": 1.08, "N113–H107": 3.41, "F116–H117": 1.55, "N106–H107": 1.02, "Si84–N113": 1.72}, "angles_deg": {"H117–F116–Si84": 105, "N113–Si84–F116": 78, "F116–H117–N106": 153, "H107–N106–H117": 110, "N106–H107–N113": 90, "Si84–N113–H107": 88}, "bonded_neighbours_Å": {"Si84": "O78 1.67, O74 1.69, N113 1.72, N77 1.72, F116 2.17", "N106": "H107 1.02, H108 1.03, H117 1.08, Si76 1.82", "H107": "N106 1.02", "N113": "H114 1.01, H115 1.01, Si84 1.72", "F116": "Si84 2.17", "H117": "N106 1.08"}, "bader_charges_e": {"Si84": 3.18, "N106": -1.58, "H107": 0.49, "N113": -1.66, "F116": -0.83, "H117": 0.59}, "gap_eV": {"r²SCAN+rVV10": 4.26, "HSE06-D3(BJ)": 4.97}, "dipole_e_Å": -0.03}, {"state": "intermediate 1", "is": "a minimum", "energy_eV": -0.36, "lengths_Å": {"Si84–F116": 1.85, "N106–H117": 1.03, "N113–H107": 3.88, "F116–H117": 1.98, "N106–H107": 1.02, "Si84–N113": 1.73}}, {"state": "intermediate 2", "is": "a minimum", "energy_eV": -0.29, "lengths_Å": {"Si84–F116": 1.83, "N106–H117": 1.02, "N113–H107": 1.83, "F116–H117": 2.88, "N106–H107": 1.08, "Si84–N113": 1.77}}, {"state": "saddle 2", "is": "a saddle", "energy_eV": -0.29, "lengths_Å": {"Si84–F116": 1.79, "N106–H117": 1.02, "N113–H107": 1.58, "F116–H117": 2.89, "N106–H107": 1.15, "Si84–N113": 1.8}, "angles_deg": {"H117–F116–Si84": 104, "N113–Si84–F116": 82, "F116–H117–N106": 82, "H107–N106–H117": 109, "N106–H107–N113": 165, "Si84–N113–H107": 97}, "bonded_neighbours_Å": {"Si84": "O78 1.68, O74 1.73, N77 1.75, N113 1.80, F116 1.79", "N106": "H117 1.02, H108 1.02, H107 1.15, Si76 1.81", "H107": "N106 1.15", "N113": "H114 1.01, H115 1.01, Si84 1.80", "F116": "Si84 1.79", "H117": "N106 1.02"}, "bader_charges_e": {"Si84": 3.2, "N106": -1.59, "H107": 0.54, "N113": -1.54, "F116": -0.87, "H117": 0.51}, "gap_eV": {"r²SCAN+rVV10": 4.21, "HSE06-D3(BJ)": 4.82}, "dipole_e_Å": 0.24}, {"state": "intermediate 3", "is": "a minimum", "energy_eV": -1.24, "lengths_Å": {"Si84–F116": 1.62, "N106–H117": 1.01, "N113–H107": 1.02, "F116–H117": 3.42, "N106–H107": 2.15, "Si84–N113": 2.03}, "bonded_neighbours_Å": {"Si84": "F116 1.62, O74 1.66, O78 1.66, N77 1.79, N113 2.03", "N106": "H117 1.01, H108 1.01, Si76 1.71", "H107": "N113 1.02", "N113": "H114 1.02, H115 1.02, H107 1.02, Si84 2.03", "F116": "Si84 1.62", "H117": "N106 1.01"}, "bader_charges_e": {"Si84": 3.23, "N106": -1.67, "H107": 0.47, "N113": -1.37, "F116": -0.86, "H117": 0.45}, "gap_eV": {"r²SCAN+rVV10": 4.41, "HSE06-D3(BJ)": 5.12}, "dipole_e_Å": -0.01}, {"state": "saddle 3", "is": "a saddle", "energy_eV": -0.87, "lengths_Å": {"Si84–F116": 1.59, "N106–H117": 1.01, "N113–H107": 1.02, "F116–H117": 3.01, "N106–H107": 2.52, "Si84–N113": 2.86}, "angles_deg": {"H117–F116–Si84": 97, "N113–Si84–F116": 72, "F116–H117–N106": 122, "H107–N106–H117": 63, "N106–H107–N113": 102, "Si84–N113–H107": 140}, "stiff_vibrations_per_cm": [1546, 1661, 1679, 3430, 3532, 3540, 3560, 3662], "bonded_neighbours_Å": {"Si84": "F116 1.59, O78 1.62, O74 1.63, N77 1.71", "N106": "H117 1.01, H108 1.01, Si76 1.68", "H107": "N113 1.02", "N113": "H114 1.01, H115 1.02, H107 1.02", "F116": "Si84 1.59", "H117": "N106 1.01"}, "bader_charges_e": {"Si84": 3.23, "N106": -1.71, "H107": 0.41, "N113": -1.29, "F116": -0.86, "H117": 0.47}, "gap_eV": {"r²SCAN+rVV10": 4.49, "HSE06-D3(BJ)": 5.27}, "dipole_e_Å": -0.13}, {"state": "intermediate 4", "is": "a minimum", "energy_eV": -1.36, "lengths_Å": {"Si84–F116": 1.6, "N106–H117": 1.01, "N113–H107": 1.02, "F116–H117": 3.75, "N106–H107": 2.7, "Si84–N113": 3.19}, "bonded_neighbours_Å": {"Si84": "F116 1.60, O78 1.61, O74 1.63, N77 1.70", "N106": "H117 1.01, H108 1.01, Si76 1.70", "H107": "N113 1.02", "N113": "H114 1.02, H115 1.02, H107 1.02, Si76 2.02", "F116": "Si84 1.60", "H117": "N106 1.01"}, "bader_charges_e": {"Si84": 3.22, "N106": -1.69, "H107": 0.48, "N113": -1.4, "F116": -0.86, "H117": 0.42}, "gap_eV": {"r²SCAN+rVV10": 4.43, "HSE06-D3(BJ)": 5.12}, "dipole_e_Å": -0.04, "other_bonds_since_the_reactants": "Si76–N113 formed"}, {"state": "saddle 4", "is": "a saddle", "energy_eV": -1.0, "lengths_Å": {"Si84–F116": 1.59, "N106–H117": 1.0, "N113–H107": 1.02, "F116–H117": 3.89, "N106–H107": 2.99, "Si84–N113": 3.37}, "angles_deg": {"H117–F116–Si84": 94, "N113–Si84–F116": 62, "F116–H117–N106": 83, "H107–N106–H117": 31, "N106–H107–N113": 68, "Si84–N113–H107": 173}, "stiff_vibrations_per_cm": [1583, 1664, 1681, 3420, 3498, 3535, 3542, 3681], "bonded_neighbours_Å": {"Si84": "F116 1.59, O78 1.61, O74 1.63, N77 1.70", "N106": "H117 1.00, H108 1.01, Si76 1.69", "H107": "N113 1.02", "N113": "H115 1.02, H114 1.02, H107 1.02", "F116": "Si84 1.59", "H117": "N106 1.00"}, "bader_charges_e": {"Si84": 3.23, "N106": -1.7, "H107": 0.39, "N113": -1.27, "F116": -0.85, "H117": 0.44}, "gap_eV": {"r²SCAN+rVV10": 4.47, "HSE06-D3(BJ)": 5.2}, "dipole_e_Å": -0.1}, {"state": "the path's end", "is": "a minimum", "energy_eV": -1.29, "lengths_Å": {"Si84–F116": 1.59, "N106–H117": 1.03, "N113–H107": 1.01, "F116–H117": 3.19, "N106–H107": 3.66, "Si84–N113": 4.02}, "stiff_vibrations_per_cm": [1589, 1648, 1672, 3250, 3437, 3552, 3579, 3590], "bonded_neighbours_Å": {"Si84": "F116 1.59, O78 1.61, O74 1.62, N77 1.70", "N106": "H108 1.01, H117 1.03, Si76 1.67", "H107": "N113 1.01", "N113": "H107 1.01, H114 1.01, H115 1.02", "F116": "Si84 1.59", "H117": "N106 1.03"}, "bader_charges_e": {"Si84": 3.23, "N106": -1.77, "H107": 0.41, "N113": -1.28, "F116": -0.85, "H117": 0.54}, "gap_eV": {"r²SCAN+rVV10": 4.47, "HSE06-D3(BJ)": 5.2}, "dipole_e_Å": -0.07}, {"state": "the surface after the step", "is": "a minimum", "lengths_Å": {"Si84–F116": 1.59, "N106–H117": 1.01, "F116–H117": 2.8}, "stiff_vibrations_per_cm": [1563, 3558, 3659], "bonded_neighbours_Å": {"Si84": "F116 1.59, O78 1.62, O74 1.62, N77 1.70", "N106": "H117 1.01, H108 1.01, Si76 1.68", "F116": "Si84 1.59", "H117": "N106 1.01"}, "bader_charges_e": {"Si84": 3.23, "N106": -1.69, "F116": -0.85, "H117": 0.48}, "gap_eV": {"r²SCAN+rVV10": 4.48, "HSE06-D3(BJ)": 5.27}, "band_edges_from_the_vacuum_eV": {"r²SCAN+rVV10": {"highest_filled": -5.71, "lowest_empty": -1.22}, "HSE06-D3(BJ)": {"highest_filled": -6.38, "lowest_empty": -1.11}}, "dipole_e_Å": -0.19}, {"state": "the leaving gas", "is": "a molecule of NH₃", "lengths_Å": {"N113–H107": 1.01}, "stiff_vibrations_per_cm": [1661, 1662, 3443, 3564, 3565], "bonded_neighbours_Å": {"H107": "N113 1.01", "N113": "H115 1.01, H114 1.01, H107 1.01"}, "bader_charges_e": {"H107": 0.39, "N113": -1.2}, "homo_lumo_gap_eV": {"r²SCAN+rVV10": 6.21, "HSE06-D3(BJ)": 6.76}}]}, "structures": {"about": "Positions in Å of the reacting groups and the atoms that hold them, with the vacuum along +z. The minima and saddles are r²SCAN+rVV10's. The slab is periodic in its plane, so two bonded atoms may be printed a cell apart.", "the path's start": "O74 6.62 0.92 14.72; Si76 7.65 5.04 14.93; N77 4.42 2.38 14.83; O78 6.84 3.64 14.82; Si84 6.04 2.31 15.37; N106 7.87 5.32 16.63; H107 8.41 4.62 17.14; H108 8.24 6.25 16.84; N113 6.38 2.20 17.04; H114 6.05 2.96 17.62; H115 6.16 1.32 17.49; F116 5.46 5.02 17.39; H117 6.42 5.20 17.14", "saddle 1": "O74 6.57 0.95 14.75; Si76 7.61 4.96 14.79; N77 4.40 2.38 14.86; O78 6.97 3.50 14.70; Si84 6.01 2.37 15.48; N106 7.75 5.25 16.58; H107 8.48 4.73 17.06; H108 7.84 6.25 16.78; N113 6.51 1.95 17.06; H114 6.10 2.43 17.85; H115 6.63 0.96 17.25; F116 5.44 4.14 16.61; H117 6.79 4.88 16.88", "saddle 2": "O74 6.54 1.00 14.77; Si76 7.66 4.92 14.75; N77 4.39 2.33 14.84; O78 6.85 3.58 14.46; Si84 6.02 2.50 15.45; N106 8.20 4.73 16.47; H107 7.87 3.67 16.75; H108 9.22 4.84 16.54; N113 7.13 2.28 16.86; H114 6.69 2.33 17.77; H115 7.73 1.46 16.81; F116 5.41 3.84 16.47; H117 7.77 5.40 17.10", "saddle 3": "O74 6.60 1.07 14.70; Si76 7.57 5.13 15.02; N77 4.34 2.43 14.84; O78 6.58 3.86 14.77; Si84 5.98 2.45 15.32; N106 7.89 5.47 16.64; H107 9.29 3.37 16.68; H108 7.93 6.43 16.94; N113 8.69 2.71 16.18; H114 8.72 1.85 16.72; H115 9.17 2.50 15.32; F116 6.00 2.36 16.90; H117 7.70 4.81 17.37", "saddle 4": "O74 6.61 1.05 14.67; Si76 7.68 5.14 15.09; N77 4.36 2.44 14.87; O78 6.76 3.78 14.92; Si84 6.01 2.42 15.31; N106 7.88 5.71 16.66; H107 9.77 3.47 17.28; H108 7.88 6.72 16.76; N113 8.95 3.15 16.78; H114 8.18 3.14 17.45; H115 9.13 2.17 16.56; F116 6.13 2.24 16.89; H117 8.51 5.28 17.31", "the path's end": "O74 6.61 0.99 14.69; Si76 7.70 5.08 15.03; N77 4.37 2.43 14.86; O78 6.85 3.69 14.87; Si84 6.02 2.37 15.31; N106 8.09 5.30 16.64; H107 9.22 2.89 19.15; H108 8.49 6.18 16.93; N113 8.63 2.88 18.33; H114 7.70 2.58 18.61; H115 8.99 2.15 17.71; F116 6.13 2.23 16.89; H117 8.31 4.52 17.27"}, "run_times": ["search for the step's paths with the learned potential PET-MAD and D3(BJ) (117 atoms): 5,898 s on 16 vCPUs (AMD EPYC).", "starts for a second search with the learned potential PET-MAD and D3(BJ) (117 atoms): 352 s on 8 vCPUs (Intel Xeon).", "searches for saddles and their ends with a learned potential, and not DFT (117 atoms): 189 s on one shared H100.", "single points on a second search's paths with the learned potential PET-MAD and D3(BJ) (117 atoms): 351 s on 4 vCPUs (AMD EPYC).", "r²SCAN+rVV10 relaxation in VASP, with the learned potential PET-MAD choosing the steps, 9 runs (113 to 117 atoms): 187 to 1,212 s each on 32 vCPUs (AMD EPYC, Intel Xeon).", "r²SCAN+rVV10 single point in VASP, after a rough start in RPBE, 19 runs (113 to 117 atoms): 186 to 384 s each on 32 vCPUs (AMD EPYC, Intel Xeon).", "r²SCAN+rVV10 relaxation of a molecule in VASP, with the learned potential PET-MAD choosing the steps, 3 runs (2 to 4 atoms): 81 to 112 s each on 8 vCPUs (AMD EPYC, Intel Xeon).", "r²SCAN+rVV10 single point of a molecule in VASP, after a rough start in RPBE, 3 runs (2 to 4 atoms): 86 to 102 s each on 8 vCPUs (AMD EPYC, Intel Xeon).", "r²SCAN+rVV10 search for saddles and their ends in VASP, with the learned potential PET-MAD choosing the steps, 2 runs (117 atoms): 8,028 to 8,225 s each on 32 vCPUs (AMD EPYC).", "search for the lowest product with the learned potential PET-MAD and D3(BJ), 2 runs (117 atoms): 394 to 558 s each on 16 vCPUs (AMD EPYC).", "first guesses at the step's saddles with the learned potential PET-MAD and D3(BJ) (117 atoms): 310 s on 16 vCPUs (AMD EPYC).", "relaxations with a learned potential, and not DFT (113 atoms): 21 s on one shared H100.", "checks of the proposed structures with the learned potential PET-MAD and D3(BJ) (117 atoms): 51 s on 8 vCPUs (AMD EPYC).", "rev-vdW-DF2 single point of a molecule in VASP, after a rough start in RPBE, 2 runs (2 to 4 atoms): 27 to 34 s each on 8 vCPUs (AMD EPYC).", "RPBE single point of a molecule in VASP, after a rough start in RPBE, 2 runs (2 to 4 atoms): 16 to 20 s each on 8 vCPUs (AMD EPYC).", "HSE06-D3(BJ) single point of a molecule in VASP, after a rough start in RPBE, 2 runs (2 to 4 atoms): 26 to 30 s each on 8 vCPUs (AMD EPYC).", "rev-vdW-DF2 single point in VASP, after a rough start in RPBE, 10 runs (113 to 117 atoms): 113 to 222 s each on 16 vCPUs (AMD EPYC, Intel Xeon).", "RPBE single point in VASP, after a rough start in RPBE, 10 runs (113 to 117 atoms): 72 to 197 s each on 16 vCPUs (AMD EPYC).", "HSE06-D3(BJ) single point in VASP, after a rough start in RPBE, 10 runs (113 to 117 atoms): 230 to 367 s each on 32 vCPUs (AMD EPYC, Intel Xeon).", "r²SCAN+rVV10 force constants by finite differences in VASP, 10 runs (113 to 117 atoms): 3,165 to 5,878 s each on 32 vCPUs (AMD EPYC, Intel Xeon).", "r²SCAN+rVV10 force constants by finite differences in VASP, 2 runs (2 to 4 atoms): 263 to 481 s each on 8 vCPUs (AMD EPYC).", "search for adsorbed complexes with the learned potential PET-MAD and D3(BJ) (117 atoms): 1,001 s on 16 vCPUs (AMD EPYC)."]}